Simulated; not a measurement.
{"guest": "O", "face": "Cu(110)", "about": "O in place of Cu, from the face inwards. That bears on whether it gathers at the face of a growing film of Cu, or is buried in it.", "method": "Plane-wave PAW DFT in VASP 6.6.1, with its usual datasets at 450 eV. rev-vdW-DF2 made the structures, from the proposals of the learned potential PET-MAD. RPBE, BEEF-vdW and r²SCAN+rVV10 are single points on those, with all lengths scaled to each one's own lattice. The face is an ideal one, in a small cell with no other defect, and energies are electronic unless they say otherwise. The slab is Cu54, 10.1 Å thick with its lowest 18 atoms held, in a cell of 0.55 nm² by 23.7 Å. Its k-mesh is 3×3 for structures and 7×7 for energies, which are extrapolated from a Gaussian smearing of 0.2 eV, and have a dipole correction. The slab's runs have no spin, and each state was tested for a magnet from one start in rev-vdW-DF2. Against rev-vdW-DF2's, lengths are +2.0% in RPBE, +1.6% in BEEF-vdW, -1.0% in r²SCAN+rVV10. The guest is counted from H2O less H2, in the gas, and the atom that it replaces from solid Cu.", "search": "One Cu atom was replaced in each of 4 of its planes. At each site, PET-MAD relaxed 32 starts up to 1.5 Å off the site, and DFT the lowest one or two that stayed within 2.4 Å of it and left the other atoms on theirs. Any structure in which whole planes of the film had slid was set aside, even if lower, since these values are for the unfaulted film. The guest may be lower between the atoms, on top of the face, or where a neighbour has filled the site, none of which is sought here, and nor is any barrier.", "known_errors": ["Our check against measurements, mostly quoted ones, had only lone atoms in pure metals, with no halogen and only two on a lattice site. It added the interstitials' zero-point energies. For the deepest H's energy against the enthalpy of solution in the bulk, in 14 cases (H), rev-vdW-DF2 was off by a mean 0.11 eV (24% of their mean size), and by 21% in the changes between them, which met our mark. The first figure is 42% in RPBE, 52% in BEEF-vdW and 23% in r²SCAN+rVV10. For the face's state against the deepest, beside the enthalpy of segregation, in 15 cases (C, S, Si and H), rev-vdW-DF2 was off by a mean 0.29 eV (23% of their mean size), and by 56% in the changes between them, which missed our mark. The first figure is 25% in RPBE, 25% in BEEF-vdW and 30% in r²SCAN+rVV10. Those on a lattice site were off by 0.70 eV (50%) and 0.75 eV (79%), against measurements that we had marked beforehand as weak.", "In random samples, the differences between a case's states and tops moved by a mean 0.01 eV (1% of their mean size) and at most 0.10 eV, in 174 cases, with two more k-points each way in rev-vdW-DF2. Lone atoms' formation energies then moved by a mean 0.01 eV (1% of their mean size) and at most 0.14 eV, in 171 cases. The Bader charges' grid wasn't tested.", "Our DFT code, a second code with its own datasets, differed on the energies between states and tops by a mean 0.02 eV (1% of their mean size) and at most 0.14 eV, in 122 cases, and in r²SCAN+rVV10 by a mean 0.02 eV (1% of their mean size) and at most 0.15 eV, in 122 cases. It didn't repeat the formation energies.", "On lattice sites, a larger slab moved those differences in rev-vdW-DF2 by a mean 0.11 eV (13% of their mean size) and at most 0.53 eV, in 18 cases, and the formation energies by a mean 0.09 eV (5% of their mean size) and at most 0.59 eV, in 20 cases.", "Between the atoms, a larger slab moved those differences in rev-vdW-DF2 by a mean 0.08 eV (4% of their mean size) and at most 0.37 eV, in 9 cases, and the formation energies by a mean 0.05 eV (4% of their mean size) and at most 0.20 eV, in 9 cases.", "With three times the starts, on the same potential, 1 of 119 states and 1 of 15 tops were new or over 0.05 eV lower."], "sites": [{"site_under_the_outermost_atoms_Å": 0.0, "the_guest_lies": "beside or over the vacancy, rather than in it", "formation_energy_eV": {"rev-vdW-DF2": 1.19, "RPBE": 1.49, "BEEF-vdW": 1.26, "r²SCAN+rVV10": 1.17, "range": "0.32 eV, 25% of their mean size", "signs": "agree"}, "energy_over_that_at_3.7_Å_eV": {"rev-vdW-DF2": -1.32, "RPBE": -1.39, "BEEF-vdW": -1.28, "r²SCAN+rVV10": -1.43, "range": "0.15 eV, 11% of their mean size", "signs": "agree"}, "in_rev-vdW-DF2": {"move_off_the_site_Å": 1.95, "height_over_the_clean_face's_outermost_atoms_Å": 0.36, "nearest_neighbours_Å": {"Cu": [1.88, 1.94, 1.94]}, "bader_charge_e": -0.93, "largest_move_of_a_film_atom_Å": 0.18, "it_and_its_neighbours_Å": "O 0.00 0.00 0.36; Cu -1.75 -0.63 0.06; Cu -0.26 1.26 -1.09; Cu 0.60 -1.18 -1.06"}}, {"site_under_the_outermost_atoms_Å": 1.2, "the_guest_lies": "beside or over the vacancy, rather than in it", "formation_energy_eV": {"rev-vdW-DF2": 1.03, "RPBE": 1.39, "BEEF-vdW": 1.13, "r²SCAN+rVV10": 0.91, "range": "0.48 eV, 43% of their mean size", "signs": "agree"}, "energy_over_that_at_3.7_Å_eV": {"rev-vdW-DF2": -1.49, "RPBE": -1.49, "BEEF-vdW": -1.41, "r²SCAN+rVV10": -1.69, "range": "0.28 eV, 18% of their mean size", "signs": "agree"}, "in_rev-vdW-DF2": {"move_off_the_site_Å": 1.7, "height_over_the_clean_face's_outermost_atoms_Å": 0.54, "nearest_neighbours_Å": {"Cu": [2.0, 2.0, 2.01, 2.01]}, "bader_charge_e": -1.01, "largest_move_of_a_film_atom_Å": 0.35, "it_and_its_neighbours_Å": "O 0.00 0.00 0.54; Cu -1.79 0.69 -0.01; Cu 1.79 -0.68 0.00; Cu 0.98 1.66 0.00; Cu -0.99 -1.66 0.00"}}, {"site_under_the_outermost_atoms_Å": 2.5, "the_guest_lies": "beside or over the vacancy, rather than in it", "formation_energy_eV": {"rev-vdW-DF2": 2.48, "RPBE": 2.85, "BEEF-vdW": 2.5, "r²SCAN+rVV10": 2.57, "range": "0.37 eV, 14% of their mean size", "signs": "agree"}, "energy_over_that_at_3.7_Å_eV": {"rev-vdW-DF2": -0.04, "RPBE": -0.03, "BEEF-vdW": -0.04, "r²SCAN+rVV10": -0.03, "range": "0.01 eV, of values near zero", "signs": "too near zero to tell"}, "in_rev-vdW-DF2": {"move_off_the_site_Å": 0.87, "height_over_the_clean_face's_outermost_atoms_Å": -3.11, "nearest_neighbours_Å": {"Cu": [2.04, 2.04, 2.05, 2.05]}, "bader_charge_e": -0.97, "largest_move_of_a_film_atom_Å": 0.12, "it_and_its_neighbours_Å": "O 0.00 0.00 -3.11; Cu 0.22 -0.58 -5.05; Cu -1.94 0.03 -3.74; Cu -0.63 1.83 -2.44; Cu 1.51 1.25 -3.73"}}, {"site_under_the_outermost_atoms_Å": 3.7, "the_guest_lies": "beside or over the vacancy, rather than in it", "formation_energy_eV": {"rev-vdW-DF2": 2.51, "RPBE": 2.88, "BEEF-vdW": 2.54, "r²SCAN+rVV10": 2.6, "range": "0.37 eV, 14% of their mean size", "signs": "agree"}, "in_rev-vdW-DF2": {"move_off_the_site_Å": 0.97, "height_over_the_clean_face's_outermost_atoms_Å": -2.94, "nearest_neighbours_Å": {"Cu": [2.02, 2.03, 2.04, 2.15]}, "bader_charge_e": -0.97, "largest_move_of_a_film_atom_Å": 0.19, "it_and_its_neighbours_Å": "O 0.00 0.00 -2.94; Cu 1.45 1.33 -2.48; Cu -1.97 0.12 -2.47; Cu 0.17 -0.50 -0.97; Cu -0.67 1.87 -3.76"}}], "doubts": ["Some of these results are doubtful; see the notes after them."], "notes_on_the_results": {"doubts": ["The state at 0.0 Å isn't the lowest that was found. A structure with the guest over 2.4 Å from the site lies 0.32 eV lower, in rev-vdW-DF2 on the structures' mesh, and such structures weren't sought for themselves.", "The state at 1.2 Å isn't the lowest that was found. A structure with one of the film's atoms moved by over 1.5 Å lies 0.15 eV lower, in rev-vdW-DF2 on the structures' mesh, and such structures weren't sought for themselves."]}, "run_times": ["rev-vdW-DF2 single points on a crystal at several volumes in VASP (1 atoms): 406 s on 16 vCPUs (AMD EPYC).", "RPBE single points on a crystal at several volumes in VASP (1 atoms): 24 s on 16 vCPUs (AMD EPYC).", "BEEF-vdW single points on a crystal at several volumes in VASP (1 atoms): 333 s on 16 vCPUs (AMD EPYC).", "r²SCAN+rVV10 single points on a crystal at several volumes in VASP (1 atoms): 81 s on 16 vCPUs (AMD EPYC).", "a search with the learned potential PET-MAD, 5 runs (54 atoms): 39 to 99 s each on 16 vCPUs (AMD EPYC, Intel Xeon).", "rev-vdW-DF2 relaxation of a slab in VASP, with the learned potential PET-MAD choosing the steps, 13 runs (54 atoms): 456 to 2,450 s each on 16 vCPUs (AMD EPYC, Intel Xeon).", "rev-vdW-DF2 single point on a slab in VASP, with Bader's charges by critic2, 8 runs (54 atoms): 835 to 1,851 s each on 16 vCPUs (AMD EPYC, Intel Xeon).", "RPBE, BEEF-vdW and r²SCAN+rVV10 single points on a slab in VASP, 5 runs (54 atoms): 3,608 to 8,534 s each on 16 vCPUs (AMD EPYC).", "rev-vdW-DF2 test for spin in VASP, 5 runs (54 atoms): 873 to 1,400 s each on 16 vCPUs (AMD EPYC).", "rev-vdW-DF2 relaxation of a molecule, and its single points in four functionals, in VASP, 2 runs (2 to 3 atoms): 132 to 209 s each on 16 vCPUs (AMD EPYC)."]}